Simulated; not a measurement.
{"formula": "La6Co3Cu", "space_group": "P2_1/m", "property": "Bader charges", "method": {"name": "r²SCAN, with Bader's analysis of the density", "program": "our DFT code", "known_error": "In our tests on over 100 crystals, our DFT code's and VASP's mean charges of an element differed by 0.01 e in the median, and by about 0.3 e at most, in perchlorates, where our DFT code's match a calculation with all the electrons."}, "notes": ["Sites are numbered by element in the order of the structure's list, and are given only where an element's atoms differ by 0.05 e or more.", "A Bader charge is not an oxidation state: in a salt it's usually smaller, and in an alloy it also counts how the atoms share the space.", "Our own script averages the atoms' charges, and gives any maximum of the density on a bond between two like atoms of a non-metal or metalloid to those atoms.", "Electrons between the atoms, as in an electride, count as an atom's unless the density has a maximum there.", "The remaining notes are on the crystal's structure and ground state.", "r²SCAN puts the magnetic metals Cr, Fe and Co too low in energy beside many of their compounds, so one that has been made can seem unstable, most of all where that element is among its competing phases."], "structure": {"cell": {"a": 11.775, "b": 4.012, "c": 12.461, "beta": 112.41}, "sites": [["La", "2e", 0.0486, 0.25, 0.3854], ["La", "2e", 0.2497, 0.25, 0.7861], ["La", "2e", 0.4139, 0.25, 0.5728], ["La", "2e", 0.4298, 0.25, 0.0963], ["La", "2e", 0.741, 0.25, 0.7377], ["La", "2e", 0.9165, 0.25, 0.0706], ["Co", "2e", -0.0031, 0.25, 0.7769], ["Co", "2e", 0.411, 0.25, 0.3353], ["Co", "2e", 0.6712, 0.25, 0.0522], ["Cu", "2e", 0.7949, 0.25, 0.426]], "relaxed_in": "r²SCAN", "starting_structure": "a calculated one from the Alexandria database"}, "values": {"mean_charges_e": {"La": 0.96, "Co": -1.5, "Cu": -1.23}, "charges_of_unlike_sites_e": {"La1": 1.06, "La2": 1.0, "La3": 1.03, "La4": 0.99, "La5": 0.89, "La6": 0.78}, "mean_basin_volumes_Å3": {"La": 27.8, "Co": 25.2, "Cu": 29.4}}, "ground_state": {"method": "r²SCAN", "program": "our DFT code", "energy_above_hull_meV_per_atom": 121, "magnetic_order": "none"}, "run_times": {"this_property": ["Our DFT code, r²SCAN single point with Bader charges (20 atoms, 168 k-points): 1.8 min on 16 vCPUs (Intel Xeon)."]}}